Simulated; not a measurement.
{"formula": "Ga2GeO5", "space_group": "Cmcm", "property": "effective masses", "method": {"name": "r²SCAN without spin–orbit coupling or phonons, as the bare bands' conductivity masses, averaged over each edge's carriers at 300 K", "program": "The DFT code and BoltzTraP2 26.3.1", "known_error": "In our tests against HSE06 with spin–orbit coupling, r²SCAN's mean masses were 8% off for the electrons of 12 semiconductors and 13% off for the holes of nine, which were mostly too light."}, "notes": ["A carrier's mass is the harmonic mean over directions.", "The distance to the next band is the least at one k-point, among the states within 0.1 eV of the edge.", "Coordinates of k are in the reciprocal axes of the conventional cell.", "The remaining notes are on the crystal's structure and ground state.", "The gap in r²SCAN is typically 20 to 30% too narrow, by our tests."], "structure": {"cell": {"a": 3.65, "b": 9.767, "c": 9.594}, "sites": [["Ga", "8f", 0, 0.133, 0.0678], ["Ge", "4c", 0, 0.8149, 0.25], ["O", "4c", 0, 0.2566, 0.25], ["O", "8f", 0, 0.0549, 0.6157], ["O", "8f", 0, 0.3112, 0.589]], "relaxed_in": "r²SCAN", "starting_structure": "a calculated one from the Alexandria database"}, "values": {"electron_mass_mₑ": 0.29, "electron_masses_by_direction_mₑ": {"along c": 0.27, "along a": 0.29, "along b": 0.3}, "electron_density_of_states_mass_mₑ": 0.28, "effective_density_of_conduction_states_at_300_K_per_cm3": 3.7e+18, "conduction_bottom_at": "Γ", "distance_to_the_next_conduction_band_eV": 2.14, "hole_mass_mₑ": 1.6, "hole_masses_by_direction_mₑ": {"along a": 0.99, "along c": 1.5, "along b": 4.2}, "hole_density_of_states_mass_mₑ": 4.2, "effective_density_of_valence_states_at_300_K_per_cm3": 2.2e+20, "valence_top_at": "near k = (0.44, 0.78, 0)", "distance_to_the_next_valence_band_eV": 0.0}, "ground_state": {"method": "r²SCAN", "program": "dft", "energy_above_hull_meV_per_atom": 56, "magnetic_order": "none"}, "run_times": {"this_property": ["r²SCAN single point with band energies, 2 runs (16 atoms, 81 k-points): 7 s (bands at 1 k-point) and 19 s (bands at 68 k-points) on 4 vCPUs (AMD EPYC).", "r²SCAN single point with band energies, 5 runs (16 atoms, 81 k-points): from 11 s (bands at 320 k-points) to 16 s (bands at 254 k-points) on 16 vCPUs (AMD EPYC), summing to 69 s.", "BoltzTraP2, band interpolation and Boltzmann transport (16 atoms, 6 bands, 790 irreducible k-points): 42 s on 4 vCPUs (Intel Xeon).", "Together these used 23 vCPU-minutes."]}}